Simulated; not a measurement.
{"formula": "Co5Ni2Pt", "space_group": "Pmmn", "property": "magnetic ground state among collinear orders", "method": {"name": "r²SCAN", "program": "dft", "known_error": "On metals of V to Ni other than oxides and halides in our tests, it told rightly whether a magnet has a net moment or is an antiferromagnet in 82 of 96, made strong magnets' net moments 14% too large on average, and gave moments to 13 of 22 that have no magnetic order. Its competing phases and elements may have used any of our builds. Put on one zero, their energies agreed within 0.13 meV per atom in nine of ten, but about one magnetic run in fifty ended in another state."}, "notes": ["The moments are spins alone, and a site's is that within a sphere whose radius is about 0.4 of its atom's shortest bond.", "A label such as Co1 counts that element's sites, in the structure's order.", "The values with spin–orbit coupling rest on a further run, with no atom moved and the spins started along c. All the others leave it out.", "Moments that are too large can reverse the polarisation's sign, as they do in iron.", "r²SCAN puts the magnetic metals Cr, Fe and Co too low in energy beside many of their compounds, so one that has been made can seem unstable, most of all where that element is among its competing phases.", "In our tests r²SCAN made most magnetic metals' net moments too large, a few by over half. A weak moment can be several times too large, and even a large one may not be real."], "caution": "Some of these results are doubtful; see the notes after them.", "values": {"magnetic_order": "ferromagnetic", "kind_of_order_is_decided_in_this_method": true, "net_moment_μB_per_formula_unit": 11.09, "magnetisation_T": 1.43, "site_moments_μB": {"Co1": 2.03, "Co2": 1.98, "Co3": 1.99, "Ni": 0.79, "Pt": 0.4}, "spin_polarisation_at_fermi_level_percent": -59, "with_spin_orbit": {"sizes_of_spin_moments_μB": {"Co": 2.0, "Ni": 0.78, "Pt": 0.4}, "net_spin_moment_μB_per_formula_unit": 11.09}, "without_it_on_the_same_k_points": {"sizes_of_spin_moments_μB": {"Co": 2.0, "Ni": 0.79, "Pt": 0.41}, "net_spin_moment_μB_per_formula_unit": 11.12}, "list_of_orders": [{"order": "parallel spins", "energy_meV_per_magnetic_atom": 0}, {"order": "spins opposed in none of the Co3–Ni pairs at 2.44 Å, none of the Co2–Co3 pairs at 2.44 Å, all of the Co1–Ni pairs at 2.48 Å, half of the Co2–Ni pairs at 2.49 Å and none of the Co3–Co3 pairs at 2.69 Å (0.3 μB on Ni)", "energy_meV_per_magnetic_atom": 134}, {"order": "spins opposed in none of the Co3–Ni pairs at 2.44 Å, none of the Co2–Co3 pairs at 2.44 Å, none of the Co1–Ni pairs at 2.48 Å, half of the Co2–Ni pairs at 2.49 Å and none of the Co3–Co3 pairs at 2.69 Å", "energy_meV_per_magnetic_atom": 143}, {"order": "spins opposed in all of the Co3–Ni pairs at 2.44 Å, none of the Co2–Co3 pairs at 2.44 Å, none of the Co1–Ni pairs at 2.48 Å, none of the Co2–Ni pairs at 2.49 Å and none of the Co3–Co3 pairs at 2.69 Å (0.4 μB on Ni)", "energy_meV_per_magnetic_atom": 174}]}, "structure": {"origin_choice": 2, "cell": {"a": 4.057, "b": 10.174, "c": 4.381}, "sites": [["Co", "2a", 0.25, 0.25, 0.1872], ["Co", "4e", 0.25, 0.005, 0.168], ["Co", "4e", 0.25, 0.618, 0.6646], ["Ni", "4e", 0.25, 0.1218, 0.6684], ["Pt", "2b", 0.25, 0.75, 0.1651]], "relaxed_in": "r²SCAN", "starting_structure": "a calculated one from the Alexandria database"}, "ground_state": {"method": "r²SCAN", "program": "dft", "energy_above_hull_meV_per_atom": 32}, "notes_on_the_results": {"notes": ["By their coarse meshes of k-points, the list's energies can be several meV off.", "The polarisation is averaged over about 0.1 eV, and is negative since it favours the minority spin.", "This is the lowest state found from 39 collinear starts. The list's distances and energies, per Co or Ni atom, are from rougher runs with fewer k-points, on the structure relaxed from parallel spins. With the two compared states relaxed and with the full k-points, the best other state lies 126 meV per Co or Ni atom higher. The list leaves out further states, from +151 up."]}}